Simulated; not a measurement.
{"formula": "Sr2UZrO6", "space_group": "P2_1/c", "property": "band gap", "method": {"name": "HSE06, without phonons or spin–orbit coupling", "program": "dft", "known_error": "We have no test on such magnets, and in our tests on four magnetic dioxides of actinides HSE06 missed the measured gap by 0.3 eV on average."}, "notes": ["Spin–orbit coupling, which is left out, splits a partly filled f shell, and may change this gap markedly.", "Coordinates of k are in the reciprocal axes of the conventional cell.", "The remaining notes are on the crystal's structure and ground state.", "The ground state's moments on uranium are the spins alone, without the orbital moments that spin–orbit coupling brings. The real moments on uranium, and their order, may be quite different, or they may vanish.", "r²SCAN+U can choose the wrong magnetic order, or give one to a crystal that really has none."], "caution": "The crystal's structure or ground state is in some doubt; see the notes after the results.", "values": {"band_gap_eV": 2.78, "gap_type": "indirect", "valence_top_at": "zone-boundary point k = (0.5, 0, −0.5)", "conduction_bottom_at": "zone-boundary point k = (0.5, 0, −1)", "least_direct_gap_eV": 2.82, "least_direct_gap_at": "zone-boundary point k = (0.5, 0, −1)", "band_gap_with_spin_orbit_eV": null, "sizes_of_the_largest_moments_within_atomic_spheres_μB": {"U": 1.66}}, "structure": {"cell": {"a": 5.93, "b": 6.008, "c": 10.303, "beta": 125.22}, "sites": [["Sr", "4e", 0.2594, 0.0405, 0.7502], ["U", "2a", 0, 0, 0], ["Zr", "2d", 0.5, 0, 0.5], ["O", "4e", 0.1642, 0.0321, 0.2591], ["O", "4e", 0.2636, 0.6992, 0.0487], ["O", "4e", 0.3547, 0.2131, 0.0497]], "relaxed_in": "r²SCAN+U (U = 1 eV on uranium)", "starting_structure": "a calculated one from the Alexandria database"}, "ground_state": {"method": "r²SCAN+U", "program": "dft", "energy_above_hull_meV_per_atom": 27, "band_gap_eV": 1.59, "band_gap_with_spin_orbit_eV": 1.36, "magnetic_order": "antiferromagnetic", "kind_of_order_is_decided_in_this_method": false}, "notes_on_the_results": {"notes": ["HSE06 with spin–orbit coupling isn't set up here for magnets. The change that the coupling makes in r²SCAN+U would leave a gap of 2.55 eV, but what it does to this partly filled shell there needn't hold in HSE06.", "The remaining notes are on the crystal's structure and ground state.", "The magnetic order is undecided, since the lowest states are too close to rank with confidence.", "The gap depends on the order: in r²SCAN+U and on the same k-points, another state, with a net moment of 2.0 μB per formula unit, has a gap that is 0.12 eV narrower."]}, "run_times": {"this_property": ["HSE06 single point with band energies (20 atoms, 24 k-points, bands at 6 k-points, spin-polarised): 15 min on 16 vCPUs (Intel Xeon).", "PBEsol+U single point, 2 runs (20 atoms, 8 k-points, spin-polarised): 27 s to 5.8 min each on 4 vCPUs (Intel Xeon).", "PBEsol+U search for the lowest filling of the orbitals (20 atoms, 8 k-points, spin-polarised, light settings): 7.2 min on 4 vCPUs (Intel Xeon).", "HSE06 single point with band energies, with its SCF unconverged, 2 runs (20 atoms, 24 k-points, bands at 6 k-points, spin-polarised): 3.9 to 6.3 min each on 16 vCPUs.", "Together these used 7.5 vCPU-hours."]}}